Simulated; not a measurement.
{"formula": "Pt5Zn", "space_group": "Cmmm", "property": "electric field gradients and quadrupole couplings", "method": {"name": "r²SCAN", "program": "dft", "known_error": "These runs use's own PAW data, which differ from the ground state's."}, "notes": ["The gradients are for atoms at rest. Vzz is the tensor's principal value of largest size. A coupling is the size of eQVzz/h, for the isotope's tabulated quadrupole moment Q (Stone, IAEA, INDC(NDS)-0833, 2021). A site's number counts its element's sites in the structure's order.", "Spin–orbit coupling is left out, which can move the gradients at and beside Pt. In our tests it moved some heavy elements' by next to nothing, and Bi's in Bi₂Se₃ by over half."], "caution": "Some of these results are doubtful; see the notes after them.", "structure": {"cell": {"a": 3.917, "b": 11.724, "c": 3.903}, "sites": [["Pt", "2a", 0, 0, 0], ["Pt", "4i", 0, 0.3335, 0], ["Pt", "4j", 0, 0.161, 0.5], ["Zn", "2c", 0.5, 0, 0.5]], "relaxed_in": "r²SCAN", "starting_structure": "a calculated one from the Alexandria database"}, "values": {"sites": {"Pt1": {"Vzz_1e21_V_per_m2": -4.82, "asymmetry": 0.09, "Vzz_axis": "along b"}, "Pt2": {"Vzz_1e21_V_per_m2": -3.37, "asymmetry": 0.74, "Vzz_axis": "along a"}, "Pt3": {"Vzz_1e21_V_per_m2": 3.18, "asymmetry": 0.33, "Vzz_axis": "along b"}, "Zn": {"Vzz_1e21_V_per_m2": 1.12, "asymmetry": 0.13, "isotope": "67Zn", "quadrupole_coupling_size_MHz": 3.31, "highest_NQR_line_MHz": 0.991}}}, "ground_state": {"method": "r²SCAN", "program": "dft", "energy_above_hull_meV_per_atom": 0, "magnetic_order": "none"}, "notes_on_the_results": {"notes": ["By Löwdin's projections in the DFT code, Pt1's d orbitals hold 9.02 electrons, and dxy + dx²−y² − (dxz + dyz)/2 − dz² is +0.16, with z along the axis of Vzz; Pt2's d orbitals hold 9.03 electrons, and dxy + dx²−y² − (dxz + dyz)/2 − dz² is +0.09, with z along the axis of Vzz; Pt3's d orbitals hold 9.02 electrons, and dxy + dx²−y² − (dxz + dyz)/2 − dz² is −0.03, with z along the axis of Vzz. These counts move charge from anions to cations, so they compare only between sites with like neighbours, and to about 0.03 electron. A positive imbalance makes Vzz more positive, but uneven p orbitals, which aren't counted, often outweigh it.", "The gradient at Pt1, Pt2 and Pt3 is what is left of large parts that cancel.", "At Zn, a coarser mesh of k-points may change the gradient by up to a quarter, or by 0.04 × 10²¹ V/m² where it is small.", "We haven't compared a gradient at Pt1, Pt2 and Pt3 with measurement, so the known error doesn't cover it."]}, "run_times": {"this_property": ["r²SCAN single point with electric field gradients (6 atoms, 4,200 k-points): 2.3 min on 4 vCPUs (Intel Xeon).", "r²SCAN single point with electric field gradients on a coarser k-mesh as a check (6 atoms, 2,112 k-points): 27 s on 4 vCPUs (Intel Xeon).", "r²SCAN single point (6 atoms, 972 k-points): 24 s on 4 vCPUs (AMD EPYC).", "Together these used 13 vCPU-minutes."]}}